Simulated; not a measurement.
{"formula": "Sr2Zn5Al", "space_group": "Cmcm", "property": "relaxed structure and formation energy", "method": {"name": "r²SCAN", "program": "dft", "known_error": "On alloys and other crystals with few anions or none in our tests, it missed measured formation enthalpies by 0.05 eV per atom and volumes by 1.5% on average. Its competing phases and elements may have used any of our builds. Put on one zero, their energies agreed within 0.13 meV per atom in nine of ten, but about one magnetic run in fifty ended in another state."}, "notes": ["A learned potential took the relaxation's first steps, and DFT finished it. No distortion of lower symmetry was looked for, except any that an order of spins or orbitals brings, so the crystal may be unstable against one.", "The hull is built from a list of measured and predicted phases of these elements, in the same method. Most of those were relaxed by a learned potential and then loosely by DFT, which in a few left the potential's cell as it was.", "The states at the Fermi level are averaged over about 0.1 eV.", "A label such as Sr1 counts that element's sites, in the structure's order.", "The formation energy is relative to fcc Sr (ferromagnetic in r²SCAN, unlike the real metal; the moments lower that metal by about 8 meV per Sr atom), hcp Zn and fcc Al.", "Our list of phases has no other structure of this formula, so none was compared."], "values": {"formation_energy_eV_per_atom": -0.213, "energy_above_hull_meV_per_atom": 62, "cohesive_energy_eV_per_atom": 2.03, "band_gap_eV": 0.0, "states_at_fermi_level_per_eV_per_atom": 0.56, "unenhanced_sommerfeld_coefficient_mJ_per_K2_per_mol_of_atoms": 1.31, "density_g_per_cm3": 5.01, "volume_Å3_per_atom": 21.91, "magnetic_order": "none", "dimensions_of_bonding": 3, "is_polar": false, "nearest_neighbours_Å": {"Zn–Zn": 2.58, "Zn–Al": 2.62, "Sr–Zn": 3.2}, "neighbours": {"Sr1": "10 Zn (2 at 3.20, 4 at 3.41 and 4 at 3.60 Å) and 4 Al at 3.41 Å", "Sr2": "13 Zn at 3.20 to 3.37 Å and 2 Al at 3.34 Å", "Zn1": "6 Zn (2 at 2.60 and 4 at 2.99 Å), 1 Al at 2.66 Å and 5 Sr (1 at 3.29 and 4 at 3.60 Å)", "Zn2": "6 Zn (3 at 2.58 to 2.60 and 3 at 2.94 to 2.99 Å) and 4 Sr (3 at 3.20 and 1 at 3.33 Å)", "Zn3": "4 Zn (3 at 2.60 and 1 at 2.94 Å), 1 Al at 2.62 Å and 5 Sr (2 at 3.29, 1 at 3.37 and 2 at 3.41 Å)", "Al": "3 Zn (2 at 2.62 and 1 at 2.66 Å) and 6 Sr (2 at 3.34 and 4 at 3.41 Å)"}, "lowest_mixture_of_other_formulas": [{"formula": "SrZn2", "space_group": "Imma", "share_of_atoms": 0.438, "formation_energy_eV_per_atom": -0.246, "structure_is_from": "the Materials Project"}, {"formula": "SrZn2Al2", "space_group": "I4/mmm", "share_of_atoms": 0.312, "formation_energy_eV_per_atom": -0.329, "structure_is_by_analogy": true}, {"formula": "SrZn5", "space_group": "Pnma", "share_of_atoms": 0.25, "formation_energy_eV_per_atom": -0.26, "structure_is_from": "the Materials Project"}], "energy_above_that_mixture_meV_per_atom": 62}, "structure": {"cell": {"a": 4.56, "b": 16.756, "c": 9.176}, "sites": [["Sr", "4a", 0, 0, 0], ["Sr", "4c", 0, 0.2089, 0.25], ["Zn", "4c", 0, 0.4051, 0.25], ["Zn", "8f", 0, 0.1813, 0.6096], ["Zn", "8f", 0, 0.3487, 0.5142], ["Al", "4c", 0, 0.5636, 0.25]], "relaxed_in": "r²SCAN", "before_relaxation": {"source": "a calculated one from the Alexandria database", "space_group": "Cmcm", "cell": {"a": 4.621, "b": 16.899, "c": 9.223}, "sites": [["Sr", "4a", 0, 0, 0], ["Sr", "4c", 0, 0.2072, 0.25], ["Zn", "4c", 0, 0.4055, 0.25], ["Zn", "8f", 0, 0.1835, 0.6089], ["Zn", "8f", 0, 0.3492, 0.5161], ["Al", "4c", 0, 0.5618, 0.25]]}}, "notes_on_the_results": {"notes": ["No lower state came from starting with parallel spins."]}, "run_times": {"relaxation_and_ground_state": ["The learned potential PET-MAD, first guess at the structure, which DFT may not use (16 atoms): 12 s on 4 vCPUs (AMD EPYC).", "r²SCAN single point, 2 runs (16 atoms): 14 s (120 k-points, light settings) and 21 s (45 k-points, spin-polarised) on 4 vCPUs (AMD EPYC).", "r²SCAN single point, 3 runs (16 atoms): from 12 s (270 k-points) to 14 s (120 k-points, spin-polarised, light settings) on 16 vCPUs (AMD EPYC), summing to 38 s.", "r²SCAN relaxation (16 atoms, 108 k-points, 5 steps): 12 s on 16 vCPUs (AMD EPYC).", "r²SCAN single point with band energies (16 atoms, 144 k-points, bands at 142 k-points): 24 s on 16 vCPUs (AMD EPYC).", "Together these used 23 vCPU-minutes."]}}